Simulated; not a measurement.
{"molecule": "RuO2(OH)", "what": "The cross section and rate for the ionisation of hydroxodioxoruthenium by electrons, with its polarisability, in the gas", "formula": "HO3Ru", "ligands": {"OH": "hydroxo"}, "about": "Each species is calculated as one molecule in vacuum, in its lowest form found. Molecules are chosen to fill series, and some have never been made.", "series": ["The ions of MO2(OH), in the gas", "The ions of RuO2X, in the gas", "The ions of RuOₙ(OH), in the gas", "The ions of RuO2(OH)ₙ, in the gas"], "method": {"structure": "The lowest form found of the neutral, a doublet, from starts that the learned potential OrbMol-v2 proposed. It was relaxed in ωB97X-D3(BJ), in PySCF.", "cross_section": "The binary-encounter-Bethe (BEB) model of Kim and Rudd (Phys. Rev. A 50, 3954), a formula with no fitted constant, on the binding and kinetic energies of Hartree–Fock orbitals from PySCF 2.15.1. Those are in def2-TZVP. The level with the largest share (69%) of the orbital that ωB97X-D3(BJ)'s ion lacks is moved to ωB97M-V's vertical ionisation energy, as is any that lies above that, and the others keep Hartree–Fock's energies, which are often too deep. The rates depend strongly on those levels, so they're rougher than the peak. It's the total over all the ions that a collision gives, but leaves out excitation followed by autoionisation. Orbitals of like energies are listed together. Atoms beyond Ne have that basis uncontracted, and SBKJC core potentials, after Huo and Kim (Chem. Phys. Lett. 319, 576). Ionisation from those cores is left out.", "on_G₀W₀'s_levels": "The same sum, on ωB97X-D3(BJ)'s orbitals in that basis, with their binding energies from PySCF's G₀W₀ (density-fitted, by analytic continuation), and with no level moved. Each estimates a band of the photoelectron spectrum, without spin–orbit coupling, though beyond about 20 eV a real band often breaks up into satellites. Levels that DFT puts deeper than 40 eV only keep DFT's energies, and are marked so. A level's make-up is Löwdin's, in the free atoms' orbitals. Each spin has levels of its own, which only roughly stand for the ion's multiplets.", "dipole_and_polarisability": "ωB97M-V without its VV10 term, in PySCF, with all electrons in x2c-TZVPPall and diffuse functions. The polarisability is the electronic part alone, from the dipole in small static fields."}, "checks_against_measurements": ["On 1 measured peak cross section of a transition metal's compound, BEB on Hartree–Fock's levels is off by 0.30 Å² (2.0%), but that is too few to judge. BEB on G₀W₀'s levels is off by 9.7%.", "The rates, and the cross sections away from the peak, aren't checked.", "On 23 measured first photoelectron bands of transition metals' compounds (mostly closed shells), G₀W₀ is off by a mean of 0.25 eV (2.6%) and at most 0.7 eV, which passes the limit of 5% that was set beforehand. Their deeper levels aren't checked.", "On 16 measured polarisabilities (of hydrides, halides, three metallocenes and OsO4), ωB97M-V is off by a mean of 0.31 Å³ (3.6%), which passes the limit of 6% that was set beforehand, as do its trends. It had no case like this one, so this counts as unchecked."], "doubts": ["Some of these results are doubtful; see the notes after them."], "vertical_ionisation_energy_eV": {"ωB97M-V": 10.5, "PBE0-D3(BJ)": 10.29, "r²SCAN-D4": 10.02, "B2GP-PLYP-D3(BJ)": 11.5, "CCSD(T)": 10.27}, "Hartree–Fock_orbitals_[binding_eV,kinetic_eV,electrons]": [[12.3, 66.8, 1, "moved to the ionisation energy"], [12.5, 67.7, 2], [13.5, 60.0, 1], [14.0, 63.3, 3], [14.2, 62.0, 2], [15.0, 59.1, 1], [16.0, 64.4, 2], [16.7, 57.4, 1], [17.4, 57.8, 1], [17.7, 64.4, 1], [18.4, 64.1, 3], [19.1, 66.1, 1], [20.0, 55.8, 2], [34.9, 84.9, 2], [35.9, 79.1, 3], [36.3, 75.0, 1], [64.0, 60.8, 2], [66.2, 60.0, 4], [93.0, 37.6, 2], [561.1, 794.6, 6]], "BEB_cross_section_Å²": {"12 eV": 0.0544, "15 eV": 0.409, "20 eV": 1.74, "30 eV": 4.3, "50 eV": 6.83, "70 eV": 7.76, "100 eV": 8.1, "200 eV": 7.15, "500 eV": 4.58, "1000 eV": 2.87}, "its_peak": {"eV": 100, "Å²": 8.1}, "BEB_rate_coefficient_for_Maxwellian_electrons_m³_per_s": {"kT = 2 eV": {"value": 6.5e-17, "with_the_methods'_highest_and_lowest_ionisation_energies": [5.3e-17, 7.4e-17]}, "kT = 3 eV": {"value": 7.3e-16, "with_the_methods'_highest_and_lowest_ionisation_energies": [6.5e-16, 7.8e-16]}, "kT = 5 eV": {"value": 6.3e-15, "with_the_methods'_highest_and_lowest_ionisation_energies": [6e-15, 6.5e-15]}, "kT = 10 eV": {"value": 4.1e-14, "with_the_methods'_highest_and_lowest_ionisation_energies": [4e-14, 4.2e-14]}}, "on_G₀W₀'s_levels": {"G₀W₀_levels_[binding_eV,kinetic_eV,electrons,make-up]": [[10.2, 67.1, 1, "55% Ru 4d, 36% O 2p"], [10.3, 66.9, 1, "48% O 2p, 43% Ru 4d"], [10.4, 71.0, 1, "51% Ru 4d, 42% O 2p"], [12.2, 65.1, 2, "99% O 2p"], [12.5, 63.0, 2, "96% O 2p"], [12.8, 63.8, 2, "97% O 2p"], [13.6, 65.0, 2, "70% O 2p, 24% Ru 4d"], [13.8, 61.0, 1, "66% O 2p, 30% Ru 4d"], [14.9, 63.1, 1, "53% Ru 4d, 45% O 2p"], [15.1, 59.5, 1, "50% O 2p, 49% Ru 4d"], [15.4, 59.9, 1, "53% O 2p, 46% Ru 4d"], [16.0, 65.0, 4, "56% O 2p, 34% Ru 4d"], [17.9, 57.1, 2, "60% O 2p, 26% Ru 4d"], [29.1, 86.5, 2, "87% O 2s"], [29.8, 83.2, 2, "81% O 2s"], [31.1, 75.3, 2, "76% O 2s"], [56.6, 60.8, 3, "98% Ru 4p", "DFT's"], [58.1, 59.9, 3, "96% Ru 4p", "DFT's"], [80.8, 37.6, 2, "96% Ru 4s", "DFT's"], [524.5, 793.9, 6, "100% O 1s", "DFT's"]], "BEB_cross_section_Å²": {"12 eV": 0.193, "15 eV": 1.0, "20 eV": 2.98, "30 eV": 5.93, "50 eV": 8.75, "70 eV": 9.7, "100 eV": 9.94, "200 eV": 8.57, "500 eV": 5.4, "1000 eV": 3.37}, "its_peak": {"eV": 93, "Å²": 9.95}, "BEB_rate_coefficient_for_Maxwellian_electrons_m³_per_s": {"kT = 2 eV": 1.5e-16, "kT = 3 eV": 1.4e-15, "kT = 5 eV": 1e-14, "kT = 10 eV": 5.9e-14}, "agreement": "Its first level, at 10.16 eV, is 3% below ωB97M-V's vertical ionisation energy without its spin–orbit shift. Its peak is 23% above that on Hartree–Fock's levels, and its rate at kT = 3 eV is 97% above theirs."}, "in_ωB97M-V": {"dipole_moment_D": 1.51, "mean_polarisability_Å³": 6.96}, "atoms_in_ωB97X-D3(BJ)_Å": "Ru 0.000 0.000 0.000; O 1.549 0.157 -0.539; O -1.346 -0.225 -0.923; O -0.307 0.596 1.727; H -0.457 1.531 1.900", "notes_on_the_results": {"doubts": ["The double hybrid lies 1.00 eV outside the other functionals' range for the vertical ionisation energy. Either side may be wrong, as where one determinant describes a species badly.", "In the reference determinant of B2GP-PLYP-D3(BJ), RuO2(OH)⁺ at the neutral's structure is a mixture of spins (⟨S²⟩ is 2.33, against 2.00 for a pure triplet), which makes B2GP-PLYP-D3(BJ) less sure."]}, "run_times": ["ωB97X-D3(BJ) relaxations of a neutral species, with its vibrations, and its single points in four functionals and with spin–orbit coupling, and its ions at that structure, its Hartree–Fock orbitals and its dipole in small fields, in PySCF (5 atoms): 896 s on 4 vCPUs (Intel Xeon).", "ωB97X-D3(BJ) single points of a neutral and its cation, with the neutral's Hartree–Fock orbitals and G0W0 levels, in PySCF (5 atoms): 82 s on 4 vCPUs (AMD EPYC)."]}